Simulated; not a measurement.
{"formula": "FeCo2ZnC", "space_group": "C2/m", "property": "relaxed structure and formation energy", "method": {"name": "r²SCAN", "program": "dft", "known_error": "On magnetic metals in our tests, it missed measured formation enthalpies by 0.08 eV per atom and volumes by 2% on average. Its competing phases and elements may have used any of our builds. Put on one zero, their energies agreed within 0.13 meV per atom in nine of ten, but about one magnetic run in fifty ended in another state."}, "notes": ["A learned potential took the relaxation's first steps, and DFT finished it. No distortion of lower symmetry was looked for, except any that an order of spins or orbitals brings, so the crystal may be unstable against one.", "The hull is built from a list of measured and predicted phases of these elements, in the same method. Most of those were relaxed by a learned potential and then loosely by DFT, which in a few left the potential's cell as it was.", "In our tests the cohesive energies of 22 transition metals missed by 0.4 eV per atom on average, and a compound carries its elements' errors in proportion.", "The states at the Fermi level are averaged over about 0.1 eV.", "Our list of phases has no other structure of this formula, so none was compared.", "r²SCAN puts the magnetic metals Cr, Fe and Co too low in energy beside many of their compounds, so one that has been made can seem unstable, most of all where that element is among its competing phases. In our tests, the formation energies of CoSb, Co₂P, Zr₂Co, HfCo₂, FeGe, FeSi and Cr₃Si lay about 0.1 to 0.2 eV per atom above measured ones, but those of Pt's alloys with Cr or Fe (CrPt₃, FePt, FePt₃ and Fe₃Pt) lay about as far below.", "r²SCAN can give a metal moments that are too large, or that the real one lacks, and can choose the wrong order."], "caution": "Some of these results are doubtful; see the notes after them.", "values": {"formation_energy_eV_per_atom": 0.1, "energy_above_hull_meV_per_atom": 211, "cohesive_energy_eV_per_atom": 4.54, "band_gap_eV": 0.0, "states_at_fermi_level_per_eV_per_atom": 0.33, "unenhanced_sommerfeld_coefficient_mJ_per_K2_per_mol_of_atoms": 0.77, "density_g_per_cm3": 7.68, "volume_Å3_per_atom": 10.85, "magnetic_order": "antiferromagnetic", "kind_of_order_is_decided_in_this_method": false, "net_moment_μB_per_formula_unit": 0.0, "dimensions_of_bonding": 3, "is_polar": false, "nearest_neighbours_Å": {"Co–C": 1.89, "Fe–C": 1.9, "Co–Zn": 2.62}, "neighbours": {"Fe": "2 C at 1.90 Å (180° apart), 8 Co (4 at 2.62 and 4 at 2.73 Å) and 4 Zn (2 at 2.66 and 2 at 2.69 Å)", "Co": "2 C at 1.89 Å (180° apart), 4 Fe (2 at 2.62 and 2 at 2.73 Å), 4 Zn (2 at 2.62 and 2 at 2.73 Å) and 4 Co (2 at 2.66 and 2 at 2.69 Å)", "Zn": "8 Co (4 at 2.62 and 4 at 2.73 Å) and 4 Fe (2 at 2.66 and 2 at 2.69 Å) [cuboctahedron]", "C": "4 Co at 1.89 Å and 2 Fe at 1.90 Å [CCo₄Fe₂ octahedron]"}, "shortest_distances_of_other_pairs_Å": {"Fe–Fe": 3.78, "Zn–Zn": 3.78}, "lowest_mixture_of_other_formulas": [{"formula": "Fe3Co4", "space_group": "I4/mmm", "share_of_atoms": 0.467, "formation_energy_eV_per_atom": -0.189, "structure_is_from": "Alexandria"}, {"formula": "Co2Zn3", "space_group": "P4_132", "share_of_atoms": 0.333, "formation_energy_eV_per_atom": -0.069, "structure_is_from": "our own calculations"}, {"formula": "C", "share_of_atoms": 0.2}], "energy_above_that_mixture_meV_per_atom": 211}, "structure": {"cell": {"a": 5.321, "b": 5.383, "c": 3.795, "beta": 93.31}, "sites": [["Fe", "2a", 0, 0, 0], ["Co", "4f", 0.25, 0.25, 0.5], ["Zn", "2b", 0, 0.5, 0], ["C", "2c", 0, 0, 0.5]], "relaxed_in": "r²SCAN", "before_relaxation": {"source": "a calculated one from the Alexandria database", "space_group": "P4/mmm", "cell": {"a": 3.751, "c": 3.755}, "sites": [["Fe", "1a", 0, 0, 0], ["Co", "2e", 0, 0.5, 0.5], ["Zn", "1c", 0.5, 0.5, 0], ["C", "1b", 0, 0, 0.5]]}}, "notes_on_the_results": {"notes": ["The crystal's relaxation began in space group P4/mmm with 5 atoms in the primitive cell, and didn't keep that symmetry.", "The formation energy is relative to ferromagnetic bcc Fe, ferromagnetic fcc Co (lower in r²SCAN than its usual form), hcp Zn and graphite.", "The magnetic order is undecided, since the lowest states are too close to rank with confidence.", "Against the structure on which the magnetic orders were first compared, the lowest one's relaxation strains the crystal by up to 2.9%."]}, "run_times": {"relaxation_and_ground_state": ["The learned potential PET-OMat, first guess at the structure, which DFT may not use (5 atoms): 13 s on 4 vCPUs (AMD EPYC).", "r²SCAN single point, 21 runs: from 6 s (5 atoms, 588 k-points, light settings) to 29 s (10 atoms, 320 k-points, spin-polarised, light settings) on 4 vCPUs (AMD EPYC), summing to 5.3 min.", "r²SCAN single point, 5 runs (spin-polarised): from 5 s (10 atoms, 300 k-points, light settings) to 30 s (20 atoms, 256 k-points, light settings) on 16 vCPUs (AMD EPYC), summing to 62 s.", "r²SCAN relaxation (5 atoms, 686 k-points, spin-polarised, 6 steps): 20 s on 4 vCPUs (AMD EPYC).", "r²SCAN relaxation, 2 runs (spin-polarised, 6 steps): 17 s (10 atoms, 7×7×7 k-mesh) and 30 s (20 atoms, 192 k-points) on 16 vCPUs (AMD EPYC).", "r²SCAN single point with band energies (10 atoms, 800 k-points, bands at 531 k-points, spin-polarised): 28 s on 16 vCPUs (AMD EPYC).", "Together these used 60 vCPU-minutes."]}}